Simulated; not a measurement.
{"formula": "Bi12GeO20", "space_group": "I23", "property": "point defect", "of": {"defect": "Cl on O's site", "site": ["O", "8c", 0.3049, 0.3049, 0.3049]}, "method": {"name": "HSE06 supercell at one k-point, with the atoms held where r²SCAN left them after a search in PBEsol, and corrected for its size", "program": "VASP 6.6.1, with our DFT code for the band gap and the permittivities, and pydefect 0.10.1 for the correction", "known_error": "Twenty donors' levels were 0.13 eV from measured ones on average, but the eight deeper than 0.1 eV were 0.3 off and the worst 1.2."}, "notes": ["Only the nearest neighbours are listed, so longer bonds may be left out.", "A shallow level's depth isn't the hybrid's own, since the model takes its mass and permittivity from the study in r²SCAN. In such a compound of Bi, HSE06's gap may be too wide as well as too narrow, and the levels' depths err with it.", "The remaining notes are on the crystal's structure and ground state.", "With spin–orbit coupling a gap in r²SCAN is usually too narrow, so it needn't be nearer the real one than the gap without."], "caution": "Some of these results are doubtful; see the notes after them.", "values": {"host_band_gap_eV": 3.62, "stable_charges": [1, 0], "further_charges_may_be_stable": true, "transition_levels": [{"charges": "+1/0", "above_valence_band_eV": 3.61, "below_conduction_band_eV": 0.01, "kind": "shallow donor"}]}, "structure": {"cell": {"a": 10.191}, "sites": [["Bi", "24f", 0.0165, 0.1762, 0.6813], ["Ge", "2a", 0, 0, 0], ["O", "8c", 0.1004, 0.1004, 0.1004], ["O", "8c", 0.3049, 0.3049, 0.3049], ["O", "24f", 0.0127, 0.3663, 0.2514]], "relaxed_in": "r²SCAN", "starting_structure": "a measured one from the Crystallography Open Database"}, "ground_state": {"method": "r²SCAN", "program": "our DFT code", "energy_above_hull_meV_per_atom": 0, "magnetic_order": "none"}, "notes_on_the_results": {"notes": ["Charges from +1 to −1 were calculated, in a supercell of 66 atoms whose images lie 10.2 Å apart. There, at one mean-value k-point, away from Γ, VASP relaxed nine defect structures with PBEsol, and then, with r²SCAN, the best at each charge that the defect held. A relaxation stops, often at its first step in the second functional, once it is predicted to gain under 4 meV more in the first or 8 meV in the second, and that gain is counted. One that runs out of steps may have up to 50 meV left. The size correction (after Kumagai and Oba) uses a static permittivity of 37. Of three sites it is on the one that is lowest at a charge of +1, by 0.28 and 0.36 eV in PBEsol. Its other charges were started only there, and on another site its levels may differ.", "VASP then ran HSE06 on two of the defect's structures and on the perfect cell, with the atoms held. Those are the states that were stable in r²SCAN or might become so, and the hybrid hasn't tested any other charge. The valence-band top is the perfect cell's highest level, moved by r²SCAN's step from its k-point to the true top, and the gap of 3.6 eV is HSE06's by our DFT code. These values leave out spin–orbit coupling, which narrows the ground state's gap by 0.32 eV.", "As the Fermi level rises through the gap, the defect's charge goes from +1 to 0. (+1/0) is shallow: no deeper state of its electron was found, and a hydrogen-like model with a calculated band mass of 1.1 free-electron masses binds it by roughly 0.01 eV. No negative state was found to be stable in the gap (but no starting structure put a second electron into the first one's distortion).", "Counting from the valence-band top, the study from r²SCAN's energies, in the same gap, has (+1/0) at 3.47 eV. That study's energy at a charge of 0 isn't plain r²SCAN's, whose self-interaction tends to spread a carrier. The trapped electron's energy is taken from its orbital, as calculated in the same structure without that carrier. Not all of that study's levels are settled.", "At a charge of +1, it has 6 Bi at 2.78 to 3.22 Å and 7 O at 2.96 to 3.20 Å, where O had 3 Bi at 2.22 Å and 6 O at 2.80 to 3.09 Å, and lies 0.3 Å off the site.", "At a charge of −1 the extra electrons spread widely from each of the search's usual starting structures that settled in PBEsol, whose conduction band lies too low. So three distorted starting structures were relaxed again at a k-point where that band lies 0.34 eV higher. None gave a settled structure with those electrons localised in the gap. A DX centre isn't ruled out.", "The remaining notes are on the crystal's structure and ground state.", "The ground state's band edges weren't searched for again with spin–orbit coupling, so its gap with that may be too wide.", "Without spin–orbit coupling, a wide gap in r²SCAN of an oxide of Bi is typically within about 10% of the measured edge of absorption."]}, "run_times": {"this_property": ["Our DFT code, r²SCAN single point (33 atoms, 5×5×5 k-mesh): 55 s on 4 vCPUs (Intel Xeon 6975P-C).", "Our DFT code, HSE06 single point with band energies (33 atoms, 3×3×3 k-mesh, bands at 2 k-points): 2.7 min on 16 vCPUs (Intel Xeon).", "Our DFT code, r²SCAN single point with band energies (33 atoms, 32 k-points, bands at 4 k-points): 27 s on 4 vCPUs (AMD EPYC).", "Our DFT code, r²SCAN DFPT Γ-point phonons, permittivity and Born charges with their ground state (33 atoms, 3×3×3 k-mesh, further k-points of its own for the field's response): 2.0 min on 16 vCPUs (AMD EPYC).", "pydefect, finite-size charge corrections, 12 runs: 2 to 4 s each on 4 vCPUs (AMD EPYC), summing to 34 s.", "Its runs, timed or not, include those on the perfect crystal, and the semilocal search for the defect's structures."]}}